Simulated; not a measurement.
{"step": "NH* → H* + N*", "face": "Ni(111)", "about": "Part of a network of reactions for the thermal atomic layer deposition of Ni on itself. The slab was cut from the crystal at rev-vdW-DF2's lattice (a = 3.497 Å), and is 6.1 Å thick, with its lowest 50% of atoms held. It's a magnet in rev-vdW-DF2, with up to 0.7 μB on an atom, and the learned potentials that proposed its structures take no spin. In rev-vdW-DF2's tests of this slab with Cl, CO and an adatom, a finer k-mesh than the energies' moved an energy of adsorption by up to 0.01 eV (0.8%), a wider cell (where the site was the same) by 0.007 eV (0.4%), and more held layers by 0.01 eV (0.6%), where the percentages are of those energies' mean size. r²SCAN+rVV10 makes the clean slab a stronger magnet than rev-vdW-DF2 does (0.81 μB an atom against 0.65), and can stand apart on it: counted from CH₄ and H₂, it puts a C atom 0.48 eV higher, against at most 0.13 on the pure metals without spin.", "method": "Plane-wave PAW DFT in our DFT code. rev-vdW-DF2 made the structures and vibrations, from starts that learned potentials proposed, and r²SCAN+rVV10, optB88-vdW and RPBE are single points on those structures. optB88-vdW is close kin to rev-vdW-DF2, so their agreement shows little, and RPBE has no dispersion, so it binds large fragments too weakly. A star marks what is adsorbed. Each fragment is alone in its cell on a clean face, where a film that grows is crowded and rough. Energies are electronic, with no zero-point energy unless they say so. The slab is Ni64, with its lowest 32 atoms held, in a cell of 0.85 nm² by 22.5 Å, with a dipole correction. Its k-mesh is 2×2 shifted for structures and 3×3 shifted for energies, which are extrapolated from a Gaussian smearing of 0.2 eV. Each energy had a search for lower electronic states. rev-vdW-DF2's also tested for a magnet, and the other methods have spin only where it found one. Wavenumbers are with the slab held still, so by the reduced mass the stretch of a bond to one of its atoms is too low, by up to about half where that atom is much the lighter. Reactants and products are each at their lowest found, and apart, from runs that aren't among those timed here. Atoms count as bonded within 1.22 times the sum of their covalent radii plus 0.1 Å, and hollows of different stacking aren't told apart.", "search": "The learned potential PET-MAD began 18 scans and 40 guesses with the bonds half made, and refined the lowest, which it also tried at 24 other places. Another learned potential climbed from 32 copies of the lowest tops. DFT tried 3 of the lowest paths, and a lower one may exist. Moves between sites and conformers are taken to be faster than the step. One calculator jumped between all these structures, which is the likely cause of any warning on its trajectory's energy.", "known_errors": ["Against 15 barriers of small molecules on Ru, Rh, Ir and NiAl, derived from measurements (three are those of functionals that match molecular beams, one of them RPBE), the mean absolute error was 0.41 eV (46% of the mean size) in rev-vdW-DF2, 0.50 (55%) in r²SCAN+rVV10, 0.35 (39%) in optB88-vdW and 0.16 (18%) in RPBE. On average rev-vdW-DF2 put the 7 from the gas 0.56 eV (77%) too low, the 5 splittings on the surface 0.29 eV (31%) too low and the 3 recombinations 0.28 eV (22%) too high. In rev-vdW-DF2, 29 differences between them of over 0.2 eV (0.87 on average) were 58% off, and 86% had the right sign. So rev-vdW-DF2 missed our pass mark (0.2 eV and 25%, with differences under 50% off and 85% right in sign). RPBE met it. Trends between faces are barely tested. No measured case had a halogen, a precursor or a large ligand, or was on Mo or a silicide.", "A random 162 steps were searched again on PET-MAD alone, about three times as hard and from another seed. In rev-vdW-DF2 its top was over 0.1 eV lower (about 14% of a typical barrier) in 24, and that much higher in 11. Only 10 of the lower ones were converged saddles that lead to the products, and those were at most 0.5 eV lower.", "As a test of the program alone, VASP made r²SCAN+rVV10 single points on the same structures for 1099 steps of smaller fragments without spin. Its barriers differed from our DFT code's by a mean 0.004 eV (0.6% of their mean size), and by at most 0.03."], "outcome": "The top is a saddle that was converged on DFT's forces, with a negative curvature along its mode. DFT relaxations from its two sides gave the structures before and after it. Those could stop at 0.05 eV/Å, so either may be a shelf and no true minimum.", "top_above_the_reactants_eV": {"rev-vdW-DF2": 1.37, "r²SCAN+rVV10": 1.47, "optB88-vdW": 1.43, "RPBE": 1.4, "range": "0.10 eV, 7% of their mean size (0.10 eV without RPBE)"}, "reaction_energy_eV": {"rev-vdW-DF2": 0.29, "r²SCAN+rVV10": 0.36, "optB88-vdW": 0.32, "RPBE": 0.35, "range": "0.07 eV, 21% of their mean size (0.07 eV without RPBE)", "signs": "agree"}, "rates": {"about": "By transition-state theory, at kT/h over the highest in free energy of the top and the two sides, with no tunnelling, diffusion or count of equivalent paths. Where two fragments meet, a constant is per site, and is to be multiplied by both coverages. The adsorbate's atoms vibrate harmonically on a rigid slab, with imaginary modes and those under 50 cm⁻¹ raised to that, which understates the entropy of what is loosely bound.", "°C": [200, 300, 400], "forward": {"rev-vdW-DF2_zero_point_change_to_the_top_eV": -0.21, "rev-vdW-DF2_prefactor_over_the_top_at_300_°C_per_s": "2.1e+13", "log10_rate_constant_per_s": {"rev-vdW-DF2": [0.8, 3.1, 4.7], "r²SCAN+rVV10": [-0.3, 2.2, 3.9], "optB88-vdW": [0.2, 2.6, 4.3], "RPBE": [0.5, 2.8, 4.4], "range": [1.1, 0.9, 0.8], "range_without_RPBE": [1.1, 0.9, 0.8]}}, "backward": {"rev-vdW-DF2_zero_point_change_to_the_top_eV": -0.1, "rev-vdW-DF2_prefactor_over_the_top_at_300_°C_per_s": "2.8e+13", "log10_rate_constant_per_s": {"rev-vdW-DF2": [2.9, 4.8, 6.2], "r²SCAN+rVV10": [2.6, 4.6, 6.0], "optB88-vdW": [2.6, 4.6, 6.0], "RPBE": [3.2, 5.1, 6.4], "range": [0.6, 0.5, 0.4], "range_without_RPBE": [0.3, 0.2, 0.2]}}}, "in_rev-vdW-DF2": {"apart": {"NH*": "N to 3 Ni", "H*": "H to 3 Ni", "N*": "N to 3 Ni"}, "along_the_path": {"before": {"eV_against_the_top_on_the_structures_mesh": -1.37, "parting_N1–H2_Å": 1.03, "bonded": "N to 3 Ni"}, "top": {"eV_against_the_top_on_the_structures_mesh": 0.0, "parting_N1–H2_Å": 1.39, "bonded": "N to 3 Ni; H to 1 Ni"}, "after": {"eV_against_the_top_on_the_structures_mesh": -0.99, "parting_N1–H2_Å": 2.7, "bonded": "N to 3 Ni; H to 3 Ni"}}, "at_the_top": {"bonds_to_the_slab_Å": {"N1–Ni(s)": [1.8, 1.8, 1.83], "H2–Ni(s)": [1.69]}, "bader_charge_e": -0.71, "bader_charges_e": {"N1": -0.82, "H2": 0.11}, "work_function_eV": {"clean": 5.33, "with_it": 5.44}, "d_band_centre_of_the_bonded_atoms_when_clean_eV": -1.46, "moment_of_the_cell_μB": {"clean": 41.45, "with_it": 40.0}, "largest_move_of_a_slab_atom_Å": 0.12, "wavenumbers_cm-1": "1145i 205 406 463 529 1199", "structure_Å": "N1 0.00 0.00 1.15; H2 -1.31 -0.46 1.18; Ni(s) 1.26 0.77 0.12; Ni(s) 0.07 -1.44 0.07; Ni(s) -1.24 0.82 0.08"}}, "run_times": ["a search for a fragment's poses with the learned potential PET-MAD (66 atoms): 68 s on 16 vCPUs (Intel Xeon).", "a search for a step's saddles with the learned potential PET-MAD (66 atoms): 362 s on 16 vCPUs (Intel Xeon).", "rev-vdW-DF2 search for a saddle and its ends in our DFT code, with the learned potential PET-MAD choosing the steps (66 atoms): 1,245 s on 16 vCPUs (AMD EPYC).", "rev-vdW-DF2 relaxation of a slab in our DFT code (64 atoms): 78 s on 16 vCPUs (AMD EPYC).", "rev-vdW-DF2 single point on a slab in our DFT code, with a search for lower electronic states, 3 runs (64 to 66 atoms): 145 to 270 s each on 16 vCPUs (AMD EPYC, Intel Xeon).", "r²SCAN+rVV10 single point on a slab in our DFT code, with a search for lower electronic states, 2 runs (64 to 66 atoms): 359 to 550 s each on 16 vCPUs (AMD EPYC, Intel Xeon).", "optB88-vdW single point on a slab in our DFT code, with a search for lower electronic states, 2 runs (64 to 66 atoms): 158 to 163 s each on 16 vCPUs (AMD EPYC).", "RPBE single point on a slab in our DFT code, with a search for lower electronic states, 2 runs (64 to 66 atoms): 114 to 316 s each on 16 vCPUs (AMD EPYC, Intel Xeon).", "searches for saddles and their ends with a learned potential, and not DFT (66 atoms): 12 s on one shared H100.", "rev-vdW-DF2 force constants of an adsorbate by finite differences in our DFT code (66 atoms): 720 s on 16 vCPUs (Intel Xeon)."]}